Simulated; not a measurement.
{"formula": "Zn(N3)2", "space_group": "P2_1/c", "property": "infrared spectrum", "method": {"name": "r²SCAN+rVV10, from the harmonic vibrations at Γ and the Born charges, with the response to a field in r²SCAN", "program": "dft", "known_error": "In our tests of r²SCAN on 200 measured infrared and Raman lines of 41 crystals, half of the frequencies were within 1.6% and nine in ten within 7%, soft ones worst, but no intensity was compared with a measurement."}, "notes": ["By symmetry, the optical modes are 21Ag + 21Bg, seen in Raman spectra alone; and 20Au + 19Bu, seen in infrared spectra alone.", "The lines are at their harmonic, transverse frequencies. Stability away from Γ wasn't calculated. Intensities are areas, averaged over directions and for a mole of the formula as it's written. A relative one has the largest as 100, and is null where symmetry forbids the line. Brackets give the direction of the field that is absorbed. Only the main shares of the kinetic energy are given. A line with no motion named may still stretch bonds.", "The remaining notes are on the crystal's structure and ground state.", "r²SCAN makes azides too stable beside N₂. So an azide can seem stable though the real one would release energy by giving off N₂.", "The gap in r²SCAN+rVV10 is typically 20 to 30% too narrow, by our tests."], "structure": {"cell": {"a": 3.433, "b": 16.053, "c": 7.275, "beta": 111.31}, "sites": [["Zn", "4e", 0.0558, 0.0847, 0.1026], ["N", "4e", 0.1604, 0.5378, 0.6741], ["N", "4e", 0.1965, 0.74, 0.6392], ["N", "4e", 0.2962, 0.7016, 0.2324], ["N", "4e", 0.3633, 0.0961, 0.5355], ["N", "4e", 0.3938, 0.6386, 0.3318], ["N", "4e", 0.4065, 0.5677, 0.8233]], "relaxed_in": "r²SCAN+rVV10", "starting_structure": "a calculated one from the Materials Project"}, "values": {"infrared_active_lines": 39, "strongest_line_cm-1": 2212, "its_intensity_km_per_mol": 1804, "total_intensity_km_per_mol": 3870, "highest_polar_longitudinal_frequency_cm-1": 2275, "lines": [{"frequency_cm-1": 34, "symmetry": "Au (∥ b)", "relative_intensity": 0, "raman_active": false, "kinetic_energy": "N 53%, Zn 47%"}, {"frequency_cm-1": 38, "symmetry": "Ag", "relative_intensity": null, "raman_active": true, "kinetic_energy": "Zn 52%, N 48%"}, {"frequency_cm-1": 42, "symmetry": "Au (∥ b)", "relative_intensity": 0, "raman_active": false, "kinetic_energy": "Zn 56%, N 44%"}, {"frequency_cm-1": 53, "symmetry": "Bu (⊥ b)", "relative_intensity": 0, "raman_active": false, "kinetic_energy": "N 51%, Zn 49%"}, {"frequency_cm-1": 53, "symmetry": "Bg", "relative_intensity": null, "raman_active": true, "kinetic_energy": "N 64%, Zn 36%", "motion": "shifts N₃ groups"}, {"frequency_cm-1": 61, "symmetry": "Bg", "relative_intensity": null, "raman_active": true, "kinetic_energy": "N 62%, Zn 38%"}, {"frequency_cm-1": 64, "symmetry": "Ag", "relative_intensity": null, "raman_active": true, "kinetic_energy": "N 88%", "motion": "shifts N₃ groups"}, {"frequency_cm-1": 71, "symmetry": "Au (∥ b)", "relative_intensity": 0, "raman_active": false, "kinetic_energy": "N 93%"}, {"frequency_cm-1": 81, "symmetry": "Ag", "relative_intensity": null, "raman_active": true, "kinetic_energy": "N 79%, Zn 21%", "motion": "shifts N₃ groups"}, {"frequency_cm-1": 81, "symmetry": "Bg", "relative_intensity": null, "raman_active": true, "kinetic_energy": "N 73%, Zn 27%", "motion": "shifts N₃ groups"}, {"frequency_cm-1": 91, "symmetry": "Bu (⊥ b)", "relative_intensity": 0, "raman_active": false, "kinetic_energy": "N 93%", "motion": "shifts N₃ groups"}, {"frequency_cm-1": 97, "symmetry": "Bg", "relative_intensity": null, "raman_active": true, "kinetic_energy": "N 56%, Zn 44%"}, {"frequency_cm-1": 97, "symmetry": "Ag", "relative_intensity": null, "raman_active": true, "kinetic_energy": "Zn 55%, N 45%"}, {"frequency_cm-1": 102, "symmetry": "Bu (⊥ b)", "relative_intensity": 0, "raman_active": false, "kinetic_energy": "N 83%, Zn 17%", "motion": "shifts N₃ groups"}, {"frequency_cm-1": 103, "symmetry": "Au (∥ b)", "relative_intensity": 0, "raman_active": false, "kinetic_energy": "N 73%, Zn 27%"}, {"frequency_cm-1": 112, "symmetry": "Au (∥ b)", "relative_intensity": 0, "raman_active": false, "kinetic_energy": "N 95%"}, {"frequency_cm-1": 112, "symmetry": "Bg", "relative_intensity": null, "raman_active": true, "kinetic_energy": "N 88%"}, {"frequency_cm-1": 124, "symmetry": "Ag", "relative_intensity": null, "raman_active": true, "kinetic_energy": "N 73%, Zn 27%"}, {"frequency_cm-1": 124, "symmetry": "Bu (⊥ b)", "relative_intensity": 0, "raman_active": false, "kinetic_energy": "N 85%"}, {"frequency_cm-1": 129, "symmetry": "Bu (⊥ b)", "relative_intensity": 0, "raman_active": false, "kinetic_energy": "N 83%, Zn 17%"}, {"frequency_cm-1": 129, "symmetry": "Bg", "relative_intensity": null, "raman_active": true, "kinetic_energy": "N 75%, Zn 25%"}, {"frequency_cm-1": 130, "symmetry": "Au (∥ b)", "relative_intensity": 0, "raman_active": false, "kinetic_energy": "N 94%", "motion": "shifts N₃ groups"}, {"frequency_cm-1": 134, "symmetry": "Ag", "relative_intensity": null, "raman_active": true, "kinetic_energy": "N 79%, Zn 21%"}, {"frequency_cm-1": 146, "symmetry": "Ag", "relative_intensity": null, "raman_active": true, "kinetic_energy": "N 89%", "motion": "turns N₃ groups"}, {"frequency_cm-1": 147, "symmetry": "Ag", "relative_intensity": null, "raman_active": true, "kinetic_energy": "N 83%, Zn 17%"}, {"frequency_cm-1": 149, "symmetry": "Bg", "relative_intensity": null, "raman_active": true, "kinetic_energy": "N 82%, Zn 18%"}, {"frequency_cm-1": 153, "symmetry": "Bg", "relative_intensity": null, "raman_active": true, "kinetic_energy": "N 82%, Zn 18%"}, {"frequency_cm-1": 155, "symmetry": "Au (∥ b)", "relative_intensity": 0, "raman_active": false, "kinetic_energy": "N 90%", "motion": "turns N₃ groups"}, {"frequency_cm-1": 156, "symmetry": "Bu (⊥ b)", "relative_intensity": 2, "raman_active": false, "kinetic_energy": "N 87%", "motion": "turns N₃ groups"}, {"frequency_cm-1": 209, "symmetry": "Bu (⊥ b)", "relative_intensity": 3, "raman_active": false, "kinetic_energy": "N 90%", "motion": "turns N₃ groups"}, {"frequency_cm-1": 210, "symmetry": "Ag", "relative_intensity": null, "raman_active": true, "kinetic_energy": "N 89%", "motion": "turns N₃ groups"}, {"frequency_cm-1": 211, "symmetry": "Bg", "relative_intensity": null, "raman_active": true, "kinetic_energy": "N 94%", "motion": "turns N₃ groups"}, {"frequency_cm-1": 216, "symmetry": "Au (∥ b)", "relative_intensity": 2, "raman_active": false, "kinetic_energy": "N 86%", "motion": "turns N₃ groups"}, {"frequency_cm-1": 262, "symmetry": "Au (∥ b)", "relative_intensity": 1, "raman_active": false, "kinetic_energy": "N 75%, Zn 25%", "motion": "shifts N₃ groups"}, {"frequency_cm-1": 264, "symmetry": "Bu (⊥ b)", "relative_intensity": 6, "raman_active": false, "kinetic_energy": "N 76%, Zn 24%", "motion": "shifts N₃ groups"}, {"frequency_cm-1": 270, "symmetry": "Au (∥ b)", "relative_intensity": 3, "raman_active": false, "kinetic_energy": "N 69%, Zn 31%", "motion": "shifts N₃ groups"}, {"frequency_cm-1": 290, "symmetry": "Bg", "relative_intensity": null, "raman_active": true, "kinetic_energy": "N 72%, Zn 28%", "motion": "shifts N₃ groups"}, {"frequency_cm-1": 293, "symmetry": "Ag", "relative_intensity": null, "raman_active": true, "kinetic_energy": "N 75%, Zn 25%", "motion": "shifts N₃ groups"}, {"frequency_cm-1": 294, "symmetry": "Bu (⊥ b)", "relative_intensity": 0, "raman_active": false, "kinetic_energy": "N 75%, Zn 25%", "motion": "shifts N₃ groups"}, {"frequency_cm-1": 336, "symmetry": "Ag", "relative_intensity": null, "raman_active": true, "kinetic_energy": "N 75%, Zn 25%", "motion": "shifts N₃ groups"}, {"frequency_cm-1": 337, "symmetry": "Bg", "relative_intensity": null, "raman_active": true, "kinetic_energy": "N 73%, Zn 27%", "motion": "shifts N₃ groups"}, {"frequency_cm-1": 354, "symmetry": "Bg", "relative_intensity": null, "raman_active": true, "kinetic_energy": "N 95%", "motion": "stretches Zn–N"}, {"frequency_cm-1": 355, "symmetry": "Ag", "relative_intensity": null, "raman_active": true, "kinetic_energy": "N 93%", "motion": "stretches Zn–N"}, {"frequency_cm-1": 392, "symmetry": "Au (∥ b)", "relative_intensity": 3, "raman_active": false, "kinetic_energy": "N 90%", "motion": "stretches Zn–N"}, {"frequency_cm-1": 406, "symmetry": "Bu (⊥ b)", "relative_intensity": 1, "raman_active": false, "kinetic_energy": "N 83%, Zn 17%", "motion": "stretches Zn–N"}, {"frequency_cm-1": 422, "symmetry": "Bg", "relative_intensity": null, "raman_active": true, "kinetic_energy": "N 85%, Zn 15%", "motion": "stretches Zn–N"}, {"frequency_cm-1": 422, "symmetry": "Au (∥ b)", "relative_intensity": 0, "raman_active": false, "kinetic_energy": "N 85%, Zn 15%", "motion": "stretches Zn–N"}, {"frequency_cm-1": 427, "symmetry": "Ag", "relative_intensity": null, "raman_active": true, "kinetic_energy": "N 86%", "motion": "stretches Zn–N"}, {"frequency_cm-1": 427, "symmetry": "Bu (⊥ b)", "relative_intensity": 4, "raman_active": false, "kinetic_energy": "N 85%", "motion": "stretches Zn–N"}, {"frequency_cm-1": 591, "symmetry": "Ag", "relative_intensity": null, "raman_active": true, "kinetic_energy": "N 100%", "motion": "bends N₃ groups"}, {"frequency_cm-1": 591, "symmetry": "Bu (⊥ b)", "relative_intensity": 0, "raman_active": false, "kinetic_energy": "N 100%", "motion": "bends N₃ groups"}, {"frequency_cm-1": 592, "symmetry": "Au (∥ b)", "relative_intensity": 0, "raman_active": false, "kinetic_energy": "N 100%", "motion": "bends N₃ groups"}, {"frequency_cm-1": 593, "symmetry": "Bg", "relative_intensity": null, "raman_active": true, "kinetic_energy": "N 100%", "motion": "bends N₃ groups"}, {"frequency_cm-1": 599, "symmetry": "Au (∥ b)", "relative_intensity": 0, "raman_active": false, "kinetic_energy": "N 100%", "motion": "bends N₃ groups"}, {"frequency_cm-1": 599, "symmetry": "Bu (⊥ b)", "relative_intensity": 0, "raman_active": false, "kinetic_energy": "N 100%", "motion": "bends N₃ groups"}, {"frequency_cm-1": 600, "symmetry": "Ag", "relative_intensity": null, "raman_active": true, "kinetic_energy": "N 100%", "motion": "bends N₃ groups"}, {"frequency_cm-1": 600, "symmetry": "Bg", "relative_intensity": null, "raman_active": true, "kinetic_energy": "N 100%", "motion": "bends N₃ groups"}, {"frequency_cm-1": 682, "symmetry": "Au (∥ b)", "relative_intensity": 2, "raman_active": false, "kinetic_energy": "N 99%", "motion": "bends N₃ groups"}, {"frequency_cm-1": 685, "symmetry": "Ag", "relative_intensity": null, "raman_active": true, "kinetic_energy": "N 100%", "motion": "bends N₃ groups"}, {"frequency_cm-1": 686, "symmetry": "Bg", "relative_intensity": null, "raman_active": true, "kinetic_energy": "N 100%", "motion": "bends N₃ groups"}, {"frequency_cm-1": 686, "symmetry": "Bu (⊥ b)", "relative_intensity": 0, "raman_active": false, "kinetic_energy": "N 99%", "motion": "bends N₃ groups"}, {"frequency_cm-1": 710, "symmetry": "Ag", "relative_intensity": null, "raman_active": true, "kinetic_energy": "N 98%", "motion": "bends N₃ groups"}, {"frequency_cm-1": 710, "symmetry": "Bu (⊥ b)", "relative_intensity": 2, "raman_active": false, "kinetic_energy": "N 98%", "motion": "bends N₃ groups"}, {"frequency_cm-1": 711, "symmetry": "Au (∥ b)", "relative_intensity": 0, "raman_active": false, "kinetic_energy": "N 98%", "motion": "bends N₃ groups"}, {"frequency_cm-1": 711, "symmetry": "Bg", "relative_intensity": null, "raman_active": true, "kinetic_energy": "N 98%", "motion": "bends N₃ groups"}, {"frequency_cm-1": 1335, "symmetry": "Ag", "relative_intensity": null, "raman_active": true, "kinetic_energy": "N 100%", "motion": "stretches N–N"}, {"frequency_cm-1": 1337, "symmetry": "Bu (⊥ b)", "relative_intensity": 4, "raman_active": false, "kinetic_energy": "N 100%", "motion": "stretches N–N"}, {"frequency_cm-1": 1342, "symmetry": "Au (∥ b)", "relative_intensity": 6, "raman_active": false, "kinetic_energy": "N 100%", "motion": "stretches N–N symmetrically"}, {"frequency_cm-1": 1347, "symmetry": "Bg", "relative_intensity": null, "raman_active": true, "kinetic_energy": "N 100%", "motion": "stretches N–N symmetrically"}, {"frequency_cm-1": 1366, "symmetry": "Au (∥ b)", "relative_intensity": 1, "raman_active": false, "kinetic_energy": "N 100%", "motion": "stretches N–N symmetrically"}, {"frequency_cm-1": 1367, "symmetry": "Bu (⊥ b)", "relative_intensity": 8, "raman_active": false, "kinetic_energy": "N 100%", "motion": "stretches N–N symmetrically"}, {"frequency_cm-1": 1382, "symmetry": "Ag", "relative_intensity": null, "raman_active": true, "kinetic_energy": "N 100%", "motion": "stretches N–N symmetrically"}, {"frequency_cm-1": 1383, "symmetry": "Bg", "relative_intensity": null, "raman_active": true, "kinetic_energy": "N 100%", "motion": "stretches N–N symmetrically"}, {"frequency_cm-1": 2205, "symmetry": "Ag", "relative_intensity": null, "raman_active": true, "kinetic_energy": "N 100%", "motion": "stretches N–N antisymmetrically"}, {"frequency_cm-1": 2208, "symmetry": "Au (∥ b)", "relative_intensity": 27, "raman_active": false, "kinetic_energy": "N 100%", "motion": "stretches N–N antisymmetrically"}, {"frequency_cm-1": 2212, "symmetry": "Bu (⊥ b)", "relative_intensity": 100, "raman_active": false, "kinetic_energy": "N 100%", "motion": "stretches N–N antisymmetrically"}, {"frequency_cm-1": 2224, "symmetry": "Bg", "relative_intensity": null, "raman_active": true, "kinetic_energy": "N 100%", "motion": "stretches N–N antisymmetrically"}, {"frequency_cm-1": 2245, "symmetry": "Au (∥ b)", "relative_intensity": 32, "raman_active": false, "kinetic_energy": "N 100%", "motion": "stretches N–N antisymmetrically"}, {"frequency_cm-1": 2246, "symmetry": "Bu (⊥ b)", "relative_intensity": 0, "raman_active": false, "kinetic_energy": "N 100%", "motion": "stretches N–N antisymmetrically"}, {"frequency_cm-1": 2257, "symmetry": "Ag", "relative_intensity": null, "raman_active": true, "kinetic_energy": "N 100%", "motion": "stretches N–N antisymmetrically"}, {"frequency_cm-1": 2278, "symmetry": "Bg", "relative_intensity": null, "raman_active": true, "kinetic_energy": "N 100%", "motion": "stretches N–N antisymmetrically"}]}, "ground_state": {"method": "r²SCAN+rVV10", "program": "dft", "energy_above_hull_meV_per_atom": 405, "magnetic_order": "none"}, "notes_on_the_results": {"notes": ["The Born charges, as means over directions and each element's atoms, are 2.32 for Zn and −0.39 for N."]}, "run_times": {"this_property": ["r²SCAN+rVV10 finite-difference Γ-point phonons with their ground state (28 atoms, 28 k-points): 9 s on one H100 GPU.", "r²SCAN DFPT permittivity and Born charges with their ground state (28 atoms, 28 k-points, 28-point k-mesh for the density and further k-points of its own for the field's response): 14 s on 16 vCPUs (AMD EPYC).", "Together these used 3.7 vCPU-minutes and 9 s of an H100."]}}